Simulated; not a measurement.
{"formula": "In3GaO6", "space_group": "Ia-3", "property": "vacancy", "of": {"defect": "Ga vacancy", "charge": 0}, "method": {"name": "r²SCAN supercell, relaxed in a fixed cell", "program": "dft", "known_error": "In 25 pure metals the vacancy's energy was 0.3 eV from the measured one on average and up to 1.1 eV off, and five vacancies other than O's in compounds with a gap were 0.2 to 1.1 eV too low; no alloy or metallic compound was checked, and of magnetic compounds only two oxides, whose O vacancies were 0.3 and 0.9 eV too high."}, "notes": ["It is in a supercell of 80 atoms that repeats every 9.9 Å.", "In the compound the chemical potential of Ga is at most its element's, and wherever it is lower, the vacancy costs less by as much.", "Only the neutral defect was calculated, though in a crystal with a gap a charged one may cost less.", "The remaining notes are on the crystal's structure and ground state.", "The gap of an oxide of Zn, Cd, In or tetravalent Sn in r²SCAN is often half the real one."], "caution": "The crystal's structure or ground state is in some doubt; see the notes after the results.", "structure": {"cell": {"a": 9.935}, "sites": [["In", "24d", 0.2864, 0, 0.25], ["Ga", "8a", 0, 0, 0], ["O", "48e", 0.0868, 0.1331, 0.6291]], "relaxed_in": "r²SCAN", "starting_structure": "an ordered model of a disordered alloy, made by putting other elements into a structure from the Materials Project or the Crystallography Open Database and relaxing it with the learned potential PET-OMat"}, "values": {"formation_energy_with_its_atom_put_in_its_element_eV": 9.47, "the_same_with_no_atom_moved_eV": 11.35, "element_as": "α-Ga (space group Cmce)", "change_of_net_moment_muB": 1.0}, "ground_state": {"method": "r²SCAN", "program": "dft", "energy_above_hull_meV_per_atom": 39, "magnetic_order": "none"}, "notes_on_the_results": {"notes": ["Relaxing moves the nearest atoms: 6 O by between 0.68 Å inwards and 0.59 Å outwards. That counts only the distance from the site, and the whole move is up to 1.47 Å. The distances that shorten by 0.4 Å or more, to under 3.6 Å, are 1 O–O from 3.06 to 1.33 Å, 1 In–O from 4.12 to 2.94 Å, 1 In–O from 3.99 to 3.15 Å, 1 O–O from 3.22 to 2.62 Å, 3 O–O from 3.67 to 3.25 Å, 1 O–O from 4.07 to 3.37 Å and 1 more, which may include new bonds.", "The crystal's gap in r²SCAN is 1.78 eV, and the vacancy leaves 1.0 electrons in it, about 0.5 eV above the valence band. Its empty levels lie down to about 0.1 eV under the conduction band, and further filled levels lie up to about 0.2 eV above the valence band.", "A learned potential (PET-OMat) gave DFT its first guess. It also pushed the atoms around this vacancy to look for other minima, and the lowest that it reached in that way led DFT to the form that counts. Such a search can miss a still lower one. Two further starting structures for DFT had a new bond between two of the vacancy's anions. Those gave no clearly lower form. Also relaxed: the same site from a starting structure with bonded anions, 0.12 eV higher (its largest move is O's 1.39 Å, its shortest new contact is O–O at 1.34 Å and its highest filled level lies about 0.4 eV above the valence band); the same site from its first guess, 0.50 eV higher (its largest move is O's 0.51 Å).", "The remaining notes are on the crystal's structure and ground state.", "Another structure of this formula, one from Alexandria in space group R-3, lies 19 meV per atom below the crystal."]}, "run_times": {"this_property": ["The learned potential PET-OMat, relaxations of a supercell with a vacancy (79 atoms, 1 defect position): 42 s on 16 vCPUs (AMD EPYC).", "r²SCAN relaxation in a fixed cell, 11 runs (2×2×2 k-mesh): from 23 s (79 atoms, 6 steps) to 3.2 min (79 atoms, spin-polarised, 11 steps) on 16 vCPUs (AMD EPYC), summing to 14 min.", "r²SCAN single point, 17 runs (79 atoms, spin-polarised): from 22 s (2×2×2 k-mesh) to 2.6 min (3×3×3 k-mesh) on 16 vCPUs (AMD EPYC), summing to 18 min.", "r²SCAN single point, 2 runs (40 atoms): 16 s (16 k-points) and 27 s (54 k-points) on 4 vCPUs (AMD EPYC).", "Together these used 8.8 vCPU-hours.", "Its runs, timed or not, include those on the perfect crystal, but not any shared ones behind its element's energy."]}}